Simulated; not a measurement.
{"fragment": "RhCl(PF3)2", "formula": "RhP2ClF6", "covered_by": "C2H5*, 8 in the cell, or 5.1 a nm²", "face": "Rh(111)", "about": "Part of a network of reactions for the thermal atomic layer deposition of Rh on itself. The slab was cut from the crystal at rev-vdW-DF2's lattice (a = 3.811 Å), and is 6.6 Å thick, with its lowest 50% of atoms held. In rev-vdW-DF2's tests of this slab with Cl, CO and an adatom, a finer k-mesh than the energies' moved an energy of adsorption by up to 0.01 eV (0.6%), a wider cell (where the site was the same) by 0.04 eV (2.1%), and more held layers by 0.06 eV (3.0%), where the percentages are of those energies' mean size. The clean slab has no moment in rev-vdW-DF2, but r²SCAN+rVV10 has a magnetic state that is 3 meV an atom lower, which isn't used.", "method": "Plane-wave PAW DFT in our DFT code. rev-vdW-DF2 made the structures and vibrations, from starts that learned potentials proposed, and r²SCAN+rVV10, optB88-vdW and RPBE are single points on those structures. optB88-vdW is close kin to rev-vdW-DF2, so their agreement shows little. RPBE has no dispersion, so it binds large fragments too weakly, to the slab and to each other. A star marks what is adsorbed. Energies are electronic, with no zero-point energy unless they say so. PET-MAD ran with D3 dispersion. The slab is Rh100, with its lowest 50 atoms held, in a cell of 1.57 nm² by 27.5 Å, with a dipole correction. Its k-mesh is 2×2 shifted for structures and 3×3 for energies, which are extrapolated from a Gaussian smearing of 0.2 eV. Each energy had a search for lower electronic states. rev-vdW-DF2's also tested for a magnet, and the other methods have spin only where it found one. In a bond or a structure the slab's atoms are marked (s) and the layer's (l), and z is from the slab's highest atom under the layer alone. Atoms count as bonded within 1.22 times the sum of their covalent radii plus 0.1 Å, and hollows of different stacking aren't told apart. Wavenumbers are with the slab held still, so by the reduced mass the stretch of a bond to one of its atoms is too low, by up to about half where that atom is much the lighter. The layer is held still too, so the stretch of a heavy atom's bond to one of its light atoms can be several times too low. The layer's copies are spectators, and whatever the equation names is added to them. Every structure has that same count, which stay whole on the slab but are arranged anew, and its energy is taken against the layer alone, as its own search arranged it, which needn't be the lowest way. What is added can squeeze the spectators into the rest of a small cell, which can cost more than on a wide face at this coverage. Only a metal atom that is added, bare or in a complex, may bond to spectators, and not if one of its ligands is their like. Any other bond to one counts as another species, and so as another step. Whether such a layer would form, or last at a process's temperature, isn't tested here.", "the_layer_alone_in_rev-vdW-DF2": {"copies_by_their_bonds": {"C to 1 Rh": 6, "C to 2 Rh; H to 1 Rh": 2}}, "known_errors": ["Against 9 binding energies of H, O and small molecules on Ru, Rh and Ir, derived from measurements, the mean absolute error was 0.33 eV (29% of the mean size) in rev-vdW-DF2, 0.49 (43%) in r²SCAN+rVV10, 0.33 (29%) in optB88-vdW and 0.29 (25%) in RPBE. In rev-vdW-DF2, all of them were too strong. RPBE's error is mostly that of NH₃ and two alkanes, which it binds too weakly or not at all. In rev-vdW-DF2, 7 differences between them of over 0.2 eV (0.61 on average) were 25% off, and 100% had the right sign. So rev-vdW-DF2 missed our pass mark (0.2 eV and 25%, with differences under 50% off and 85% right in sign). Trends between faces are barely tested. No measured case had a halogen, a precursor or a large ligand, or was on Mo or a compound.", "In all 26 whole reactions that were checked against tabulated enthalpies (of metal halides, carbonyls and RuO₄), all four methods put the way from the gaseous precursor to the film too far uphill, by a mean 1.6 to 1.9 eV a molecule (47% to 57% of the mean size). Their spread doesn't show this error, and how it's shared among the steps is unknown.", "That check is of clean faces. Among spectators only two values were checked, water's binding among O on Ru and CO's barrier to burning among O on Rh (with 0.44 of a layer, against the measured 0.5), and the mean absolute error was 0.18 eV (20% of the mean size) in rev-vdW-DF2, 0.33 (37%) in r²SCAN+rVV10, 0.18 (21%) in optB88-vdW and 0.27 (30%) in RPBE. These are too few for a pass.", "A lower arrangement may exist. A fragment that is no step's reactant has seldom had such a start.", "Of 161 random states and tops on covered faces, a search twice as long from another seed found one lower by over 0.1 eV for 29 (18%), by 1.12 eV at most, and only a higher one for 25. It found one for 1 of the 2 that had none.", "In 14 random cases with no spin in the narrower cells, VASP's r²SCAN+rVV10 gave the saddles' heights over their two ends within 0.008 eV of this program's on average (1.0% of their mean size), and 0.04 eV at worst."], "search": "The learned potential PET-MAD relaxed 56 starts, and then 32 changes to the lowest. The starts brought the free molecule down onto the layer or into a hole in it, or took its poses from the clean face, so a lower form may lie behind a barrier. One more lay on top of the layer, with its bonds held until DFT took over. Some were set aside, as it broke up (3 starts); a spectator rose out of contact with the slab (1 start). Another learned potential relaxed the lowest again. DFT relaxed 5 of the proposed structures.", "reaction": "RhCl(PF3)2(g) → RhCl(PF3)2*", "its_energy_eV": {"covered": {"rev-vdW-DF2": -1.84, "r²SCAN+rVV10": -2.24, "optB88-vdW": -1.94, "signs": "differ, but only by RPBE's"}, "clean": {"rev-vdW-DF2": -3.33, "r²SCAN+rVV10": -3.86, "optB88-vdW": -3.39, "RPBE": -1.48}}, "rise_from_the_clean_face_eV": {"rev-vdW-DF2": 1.49, "r²SCAN+rVV10": 1.63, "optB88-vdW": 1.46, "RPBE": 2.53, "range": "1.07 eV, 60% of their mean size (0.17 eV without RPBE)", "signs": "agree"}, "entrance": {"about": "A rough estimate of what it costs to get through the layer. PET-MAD pressed the molecule through the layer onto the slab and lifted it off in several ways, and DFT relaxed only the highest point of the lowest one or two, with the height of its centre held and springs that keep its bonds from stretching far, which can raise it. A point whose layer then moved by over 0.8 Å is passed over, so the easiest way in may be lower. It lay 5.2 Å from the slab. That is no saddle, it includes any rearranging of the layer, and the factor has no entropy. The layer moved by up to 0.6 Å in that relaxation, so a point further in may lie higher.", "above_the_free_molecule_eV": {"rev-vdW-DF2": 0.35, "r²SCAN+rVV10": 0.28, "optB88-vdW": 0.27, "RPBE": 1.12, "range": "0.85 eV, 168% of their mean size (0.08 eV without RPBE)", "signs": "agree"}, "°C": [200, 300, 400], "log10_Boltzmann_factor": {"rev-vdW-DF2": [-3.8, -3.1, -2.7], "r²SCAN+rVV10": [-3.0, -2.5, -2.1], "optB88-vdW": [-2.9, -2.4, -2.1], "RPBE": [-11.9, -9.8, -8.4], "range": [9.0, 7.4, 6.3], "range_without_RPBE": [0.9, 0.7, 0.6]}}, "in_rev-vdW-DF2": {"bonded": "Rh to 3 Rh; Cl to 1 Rh", "bonded_on_the_clean_face": "Rh to 3 Rh; Cl to 1 Rh; P to 1 Rh", "bonds_to_the_slab_Å": {"Rh1–Rh(s)": [2.6, 2.7, 2.78], "Cl2–Rh(s)": [2.35]}, "own_bonds_Å": {"Rh1–Cl2": 2.48, "Rh1–P4": 2.2, "F3–P4": 1.59, "P4–F5": 1.59, "P4–F6": 1.59, "Rh1–P8": 2.19, "F7–P8": 1.59, "P8–F9": 1.59, "P8–F10": 1.59}, "bader_charge_e": -0.46, "bader_charges_e": {"Rh1": -0.0, "Cl2": -0.4, "F3": -0.79, "P4": 2.35, "F5": -0.8, "F6": -0.8, "F7": -0.8, "P8": 2.38, "F9": -0.79, "F10": -0.81}, "work_function_eV": {"the_layer_alone": 4.28, "with_it": 4.79}, "wavenumbers_cm-1": "46 58 65 69 78 82 89 100 124 124 171 178 197 207 227 232 244 274 335 348 360 371 478 493 762 771 785 786 799 815", "to_the_nearest_spectators_Å": ["F10–H(l) 2.23", "F6–H(l) 2.30", "F6–H(l) 2.36"], "structure_Å": "Rh1 0.00 0.00 2.07; Cl2 0.47 2.43 2.18; F3 1.71 0.50 4.74; P4 1.19 -0.67 3.80; F5 0.42 -1.48 4.93; F6 2.53 -1.53 3.86; F7 -2.67 -0.69 4.06; P8 -1.65 0.36 3.45; F9 -1.20 0.97 4.85; F10 -2.70 1.51 3.13; Rh(s) 1.43 0.53 -0.16; Rh(s) 0.11 -1.75 -0.08; Rh(s) -1.24 0.57 -0.15; Rh(s) 0.12 2.92 -0.09; H(l) -4.72 2.03 2.33; H(l) 3.56 -1.71 1.82; H(l) 2.39 -3.25 2.26"}, "doubts": ["Some of these results are doubtful; see the notes after them."], "notes_on_the_results": {"doubts": ["On PET-MAD 12 of 64 starts of RhCl(PF3)2* on the clean face broke up, so it may split as it lands. Its state is only the lowest that stayed whole."]}, "run_times": ["a search for a fragment's layers with the learned potential PET-MAD (212 atoms): 8,177 s on 16 vCPUs (AMD EPYC).", "anneals by molecular dynamics, and relaxations with a learned potential, and not DFT (156 atoms): 129 s on one shared H100.", "relaxations with a learned potential, and not DFT, 2 runs (156 to 166 atoms): 2 to 3 s each on one shared H100.", "rev-vdW-DF2 relaxation of a slab in our DFT code, 9 runs (156 to 166 atoms): 274 to 2,761 s each on 16 vCPUs (AMD EPYC, Intel Xeon).", "rev-vdW-DF2 single point on a slab in our DFT code, with a search for lower electronic states, 3 runs (156 atoms): 95 to 1,201 s each on 16 vCPUs (AMD EPYC).", "a search for a fragment's poses with the learned potential PET-MAD (110 atoms): 782 s on 16 vCPUs (AMD EPYC).", "a search for a fragment's poses among spectators with the learned potential PET-MAD, 2 runs (166 atoms): 2,506 to 2,636 s each on 16 vCPUs (AMD EPYC).", "a run of our DFT code that needed more memory, 4 runs (156 to 166 atoms): 389 to 1,095 s each on 16 vCPUs (AMD EPYC).", "rev-vdW-DF2 single point on a slab in our DFT code, with a search for lower electronic states, 4 runs (156 to 166 atoms): 752 to 1,176 s each on 32 vCPUs (AMD EPYC, Intel Xeon).", "r²SCAN+rVV10 single point on a slab in our DFT code, with a search for lower electronic states, 4 runs (156 to 166 atoms): 503 to 861 s each on 16 vCPUs (AMD EPYC).", "optB88-vdW single point on a slab in our DFT code, with a search for lower electronic states, 4 runs (156 to 166 atoms): 146 to 367 s each on 16 vCPUs (AMD EPYC, Intel Xeon).", "RPBE single point on a slab in our DFT code, with a search for lower electronic states, 4 runs (156 to 166 atoms): 108 to 215 s each on 16 vCPUs (AMD EPYC).", "rev-vdW-DF2 force constants of an adsorbate by finite differences in our DFT code, 2 runs (166 atoms): 1,199 to 2,963 s each on 16 vCPUs (AMD EPYC, Intel Xeon).", "rev-vdW-DF2 relaxation with a molecule's height held in our DFT code, with the learned potential PET-MAD choosing the steps, 2 runs (166 atoms): 557 to 1,022 s each on 16 vCPUs (AMD EPYC)."]}